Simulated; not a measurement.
{"formula": "Y8Al", "space_group": "I4/mmm", "property": "electric field gradients and quadrupole couplings", "method": {"name": "r²SCAN", "program": "dft", "known_error": "In our tests on 74 crystals, none a known magnet or with a U, 83 quadrupole couplings lay typically 10% from the measured ones, but small ones can be far off, and in four salts with nearly degenerate d orbitals Fe's Mössbauer splittings were mostly 1.6 to 3 times too large."}, "notes": ["The gradients are for atoms at rest. Vzz is the tensor's principal value of largest size. A coupling is the size of eQVzz/h, for the isotope's tabulated quadrupole moment Q (Stone, IAEA, INDC(NDS)-0833, 2021). A site's number counts its element's sites in the structure's order."], "caution": "Some of these results are doubtful; see the notes after them.", "values": {"sites": {"Y1": {"Vzz_1e21_V_per_m2": -2.24, "asymmetry": 0.59}, "Y2": {"Vzz_1e21_V_per_m2": 1.07, "asymmetry": 0.69}, "Al": {"Vzz_1e21_V_per_m2": -1.1, "asymmetry": 0.01, "Vzz_axis": "along c", "isotope": "27Al", "quadrupole_coupling_size_MHz": 3.91, "highest_NQR_line_MHz": 1.17}}}, "structure": {"cell": {"a": 10.766, "c": 4.832}, "sites": [["Y", "8h", 0.3414, 0.3414, 0], ["Y", "8i", 0.3307, 0, 0], ["Al", "2a", 0, 0, 0]], "relaxed_in": "r²SCAN", "starting_structure": "a calculated one from the Alexandria database"}, "ground_state": {"method": "r²SCAN", "program": "dft", "energy_above_hull_meV_per_atom": 108, "magnetic_order": "antiferromagnetic", "kind_of_order_is_decided_in_this_method": false}, "notes_on_the_results": {"notes": ["At Y1 and Y2, a coarser mesh of k-points may change the gradient by up to a quarter, or by 0.04 × 10²¹ V/m² where it is small.", "The gradients are those of the magnetic state, whose order, uneven filling of the orbitals or slight distortion can give a site a gradient or an asymmetry that the structure's symmetry forbids. Where it makes a site's atoms differ, the largest is given. Vzz runs from +0.83 to +1.07 at Y2. An NQR line leaves out the hyperfine field of that order, which would split it.", "The remaining notes are on the crystal's structure and ground state.", "The magnetic order is undecided, since the lowest states are too close to rank with confidence. DFT often gives a metal weak moments that the real one lacks, so this one's may not be real.", "In its magnetic order, a distortion strains the crystal by up to 0.2% and shifts atoms by up to 0.01 Å, which is averaged out in the structure that is given."]}, "run_times": {"this_property": ["r²SCAN single point with electric field gradients, 2 runs (18 atoms, spin-polarised): 11 min (175 k-points) and 38 min (324 k-points) on 16 vCPUs (AMD EPYC).", "r²SCAN single point (18 atoms, 180 k-points, spin-polarised): 12 min on 16 vCPUs (AMD EPYC).", "Together these used 16 vCPU-hours."]}}